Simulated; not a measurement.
{"formula": "MoPt2", "space_group": "Cmcm", "property": "Bader charges", "method": {"name": "r²SCAN, with Bader's analysis of the density", "program": "our DFT code", "known_error": "In our tests on over 100 crystals, our DFT code's and VASP's mean charges of an element differed by 0.01 e in the median, and by about 0.3 e at most, in perchlorates, where our DFT code's match a calculation with all the electrons."}, "notes": ["A Bader charge is not an oxidation state: in a salt it's usually smaller, and in an alloy it also counts how the atoms share the space.", "Our own script averages the atoms' charges, and gives any maximum of the density on a bond between two like atoms of a non-metal or metalloid to those atoms.", "Electrons between the atoms, as in an electride, count as an atom's unless the density has a maximum there.", "The values leave out spin–orbit coupling."], "caution": "The crystal's structure or ground state is in some doubt; see the notes after the results.", "values": {"mean_charges_e": {"Mo": 1.1, "Pt": -0.55}, "mean_basin_volumes_Å3": {"Mo": 12.6, "Pt": 16.5}}, "structure": {"cell": {"a": 8.324, "b": 4.83, "c": 4.527}, "sites": [["Mo", "4c", 0, 0.178, 0.25], ["Pt", "8g", 0.1645, 0.6761, 0.25]], "relaxed_in": "r²SCAN", "starting_structure": "a calculated one from the Alexandria database"}, "ground_state": {"method": "r²SCAN", "program": "our DFT code", "energy_above_hull_meV_per_atom": 16, "magnetic_order": "none"}, "notes_on_the_results": {"notes": ["The remaining notes are on the crystal's structure and ground state.", "The crystal lies 16 meV per atom above another structure of this formula, one from the Materials Project in space group Immm."]}, "run_times": {"this_property": ["Our DFT code, r²SCAN single point with Bader charges (6 atoms, 1,024 k-points): 30 s on 4 vCPUs (Intel Xeon)."]}}